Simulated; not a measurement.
{"formula": "In7GaO12", "space_group": "C2/c", "property": "point defect", "of": {"defect": "Si on Ga's site"}, "method": {"name": "r²SCAN supercell at one k-point, searched from several starting structures in PBEsol, corrected for its size, and set against HSE06's band edges", "program": "VASP 6.6.1, with our DFT code for the band edges and the permittivity, and pydefect 0.10.1 for the correction", "known_error": "Twenty donors' levels were 0.15 eV from measured ones on average, but the seven deeper than 0.1 eV were 0.4 off and the worst 1.4; formation energies were 0.5 eV off for Schottky and Frenkel pairs, nearly all in halides, and a like calculation of neutral oxygen vacancies was 0.8 eV off."}, "notes": ["Charges from +1 to −1 were calculated, in a supercell of 80 atoms whose images lie 10.0 Å apart. There, at one mean-value k-point, away from Γ, VASP relaxed eight defect structures with PBEsol, and then, with r²SCAN, the best at each charge that the defect held. A relaxation stops, often at its first step in the second functional, once it is predicted to gain under 4 meV more in the first or 8 meV in the second, and that gain is counted. One that runs out of steps may have up to 50 meV left. The size correction (after Kumagai and Oba) uses a static permittivity of 10.8 to 11.0 by axis.", "The remaining notes are on the crystal's structure and ground state.", "The gap of an oxide of Zn, Cd, In or tetravalent Sn in r²SCAN is often half the real one."], "caution": "Some of these results are doubtful; see the notes after them.", "structure": {"cell": {"a": 14.171, "b": 10.045, "c": 10.043, "beta": 134.84}, "sites": [["In", "4a", 0, 0, 0], ["In", "4e", 0, 0.2204, 0.25], ["In", "4e", 0, 0.7093, 0.25], ["In", "8f", 0.2148, 0.2512, 0.7178], ["In", "8f", 0.2446, 0.4973, 0.5299], ["Ga", "4b", 0, 0.5, 0], ["O", "8f", 0.0841, 0.3729, 0.4545], ["O", "8f", 0.098, 0.1341, 0.7419], ["O", "8f", 0.1269, 0.3665, 0.0392], ["O", "8f", 0.1336, 0.4155, 0.7617], ["O", "8f", 0.1346, 0.1396, 0.2293], ["O", "8f", 0.1398, 0.0983, 0.5065]], "relaxed_in": "r²SCAN", "starting_structure": "an ordered model of a disordered alloy, made by putting other elements into a structure from the Materials Project or the Crystallography Open Database and relaxing it with the learned potential PET-OMat"}, "values": {"host_band_gap_eV": 2.66, "stable_charges": [1, 0], "transition_levels": [{"charges": "+1/0", "above_valence_band_eV": 2.63, "below_conduction_band_eV": 0.02, "kind": "shallow donor"}], "formation_energy_with_fermi_level_at_valence_band_top_eV": {"+1": -1.73, "0": 0.9}, "formation_energy_with_fermi_level_in_mid_gap_eV": -0.41, "growth_for_these_energies": {"favours_the_defect": "most", "chemical_potentials_from_elements_at_0_K_eV": {"Si": -3.05, "Ga": -0.63}, "in_equilibrium_with": ["the phases into which the crystal would decompose, in its place", "solid In₂O₃ from the Materials Project", "solid InO from Alexandria", "solid In₂Si₂O₇ from the Materials Project"]}}, "ground_state": {"method": "r²SCAN", "program": "our DFT code", "energy_above_hull_meV_per_atom": 19, "magnetic_order": "none"}, "notes_on_the_results": {"notes": ["Aligned by the mean electrostatic potential, HSE06's valence-band top lies 0.73 eV below r²SCAN's, and its conduction-band bottom 0.22 eV above r²SCAN's, whose gap is 1.71 eV with the supercell's settings. Unless it is said below, a deep level stays put while those edges move, so its depth changes by that edge's shift.", "The level (+1/0) is shallow: no deeper state of its electron was found by a search that began in PBEsol, and a hydrogen-like model with a calculated band mass of 0.21 free-electron masses binds it by roughly 0.024 eV.", "At a charge of +1, it has 6 O at 1.83 to 1.87 Å, where Ga had 6 O at 2.01 to 2.05 Å.", "These energies put the crystal 19 meV per atom above its competing phases of other formulas, which is within the functional's error, so it is taken as level with them, which narrows the chemical potentials' range or fixes them.", "At a charge of −1 the extra electrons spread widely from each of the search's usual starting structures that settled in PBEsol, whose conduction band lies too low. So four distorted starting structures were relaxed again at a k-point where that band lies 1.59 eV higher. None gave a settled structure with those electrons localised in the gap. A DX centre isn't ruled out.", "O₂ is taken as no richer than at 1000 K and 1 bar, and all else is at 0 K. With the Fermi level less than 1.73 eV above the valence-band top its energy is below zero, so it would form until it had pushed the Fermi level back.", "Only the nearest neighbours are listed, so longer bonds may be left out. HSE06 often makes so wide a gap too narrow, by a few tenths of an eV or, in the widest, by over 2 eV, so levels may lie further from one edge or both than is given, and one just inside the true gap may be missed. The edges' error also passes into the formation energies of charged states, and of those with a shallow or localised carrier."]}, "run_times": {"this_property": ["Our DFT code, r²SCAN single point (40 atoms, 24 k-points): 13 s on 4 vCPUs (AMD EPYC).", "Our DFT code, HSE06 single point with band energies (40 atoms, 3×3×3 k-mesh, bands at 3 k-points): 5.2 min on 32 vCPUs (AMD EPYC).", "Our DFT code, r²SCAN single point with band energies (40 atoms, 32 k-points, bands at 4 k-points): 14 s on 16 vCPUs (AMD EPYC).", "Our DFT code, r²SCAN DFPT Γ-point phonons, permittivity and Born charges with their ground state (40 atoms, 3×3×3 k-mesh, further k-points of its own for the field's response): 6.8 min on 16 vCPUs (AMD EPYC).", "pydefect, finite-size charge corrections, 7 runs: 2 to 3 s each on 4 vCPUs (AMD EPYC), summing to 15 s.", "Its runs, timed or not, include those on the perfect crystal, and any on an element, but not those behind its hull of competing phases."]}}